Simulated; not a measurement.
{"material": "amorphous SiO₂/largely crystalline HfO₂ with an oxide layer of 50% Ba and 50% Tl", "family": "dipole layers between amorphous silica and largely crystalline hafnia", "design": {"dopant": "Tl", "codopant": "Ba", "share": 50}, "added_cations_1e14_per_cm2": {"Ba": 3.63, "Tl": 3.63}, "method": "Learned potentials made this structure. NEP89 quenched the two films, and PET-MAD relaxed them, and then, with every mass set to 25 u, melted the middle of the stack at 5000 K, held it at 3200 K for 4.5 ps, cooled it to 1400 K in 9 ps and then to 100 K, and relaxed it. r²SCAN at 500 eV (PAW, Γ point, dipole correction) then relaxed it for up to 12 steps, towards 0.12 eV/Å. Atoms tagged 0 stayed where the potentials put them, and those tagged 2 moved as one body. The undoped stacks' and crystalline oxides' values were calculated beforehand in the DFT code, with the same PAW files. A threshold shift is the vacuum step of a blank, which is the same stack with a layer of HfO₂, less this stack's.", "check_against_measurements": "This method missed its check: for six elements, differences between mean shifts were 0.32 V off, where 0.25 was allowed and predicting no change gives 0.44. That supports a large change's direction, and not its size. The other quantities are unchecked. No measured shift was compared for Ba. No measured shift was compared for Tl.", "limits": "There is no silicon channel, gate metal or fixed charge, and the layer was put at the interface by hand. The potentials have no explicit long-range electrostatics. PET-MAD's energies favour large dipoles more than r²SCAN's do, so it probably exaggerates differences between layers. The slab's free faces can set its gap. The melt's height is fixed by an assumed volume for each oxide, which the added thickness mostly repeats.", "note": "This is one small glass. Its step scatters from glass to glass by 0.6 to 1.2 V, depending on the layer, so only the mean of many is a prediction. A state's shares are as the DFT code divides it among the atoms, and another division would give other shares.", "zero_of_the_shifts": "The blank only adds HfO₂ to HfO₂, which should shift nothing, yet its vacuum step lies 0.26 ± 0.05 V from that of the stack with no layer, for an unknown cause. So the zero of these shifts is unsure by about that much, and those from the blank were mostly more negative than the measured ones.", "threshold_shift_of_all_cells_V": {"mean": -1.198, "standard_error": 0.087, "cells": 123, "mean_from_the_stack_with_no_layer": -0.944}, "r2SCAN": {"vacuum_step_hafnia_less_silica_eV": -0.576, "slab_gap_eV": 3.613, "highest_filled_state_shares": {"O": 0.95, "Si": 0.04, "Hf": 0.0, "Tl": 0.01, "Ba": 0.01}, "lowest_empty_state_shares": {"O": 0.39, "Si": 0.0, "Hf": 0.05, "Tl": 0.41, "Ba": 0.15}, "threshold_shift_V": -1.246, "largest_force_left_eV_per_angstrom": 0.119, "dopants": {"Ba": {"effective_coordination_number": 5.31, "oxygen_bond_angstrom": 2.676, "share_of_its_oxygens_on_Si": 0.43, "share_of_its_oxygens_on_Hf": 0.61}, "Tl": {"effective_coordination_number": 2.91, "oxygen_bond_angstrom": 2.576, "share_of_its_oxygens_on_Si": 0.54, "share_of_its_oxygens_on_Hf": 0.46}}, "Si_O_Si_bridges": 45, "oxygens_on_one_Si": 6, "O_O_bonds": 0}, "structure_from_the_learned_potentials": {"cell_angstrom": [10.5, 10.5, 29.0], "elements": "O O Si O O O O O O Si Si Si Si O O Si O Si O O O Si Si O O Si O O Si O O O O Si O Si Si O O Si O O O O O O O O Si O O O Si O O O O Si Si Si Si O Si Si O O O O O Si O O Hf O O Hf O Hf Hf O O O Hf Hf O O Hf O Hf O Hf O O O Hf O Hf O O O O O Hf O O O O O O O O O O O O O O O O Hf O O Hf Hf O O O Hf O O Hf Hf O O O Hf O O Hf Hf O Hf Hf Hf Tl O O O O O Ba Ba O Tl Ba Tl Ba Tl", "tags": "11001001010010001110111011101010100111100110100101100101011000010011101021212121212121112222221211111221222211121111211111121122221122221221212211111111111111", "positions_angstrom": [[0.004, 3.015, 12.534], [4.521, 8.537, 9.696], [0.344, 5.976, 5.975], [9.718, 9.804, 5.163], [5.404, 4.909, 9.986], [4.152, 6.838, 7.661], [7.251, 0.693, 5.047], [8.711, 4.398, 11.226], [0.529, 8.757, 7.282], [6.759, 9.703, 12.47], [0.458, 9.596, 8.654], [3.5, 6.407, 6.234], [5.52, 5.549, 11.451], [6.832, 5.11, 6.525], [0.654, 3.058, 7.706], [5.507, 4.121, 6.393], [7.084, 0.071, 9.466], [9.389, 8.483, 11.062], [7.902, 5.532, 8.929], [6.113, 8.684, 7.667], [2.127, 2.389, 9.664], [5.47, 3.406, 9.459], [8.223, 5.764, 10.499], [4.323, 5.068, 5.778], [2.819, 8.648, 11.838], [2.061, 9.896, 11.044], [5.255, 4.656, 12.717], [5.189, 3.599, 7.901], [0.741, 2.094, 8.952], [5.562, 2.706, 5.521], [9.35, 6.893, 10.61], [8.28, 10.356, 7.251], [6.255, 0.632, 11.787], [6.818, 10.139, 7.934], [4.544, 0.043, 5.131], [1.502, 3.717, 12.742], [3.1, 1.942, 10.863], [5.411, 8.786, 12.337], [9.697, 9.227, 9.612], [5.759, 1.071, 5.684], [3.595, 9.379, 7.282], [4.321, 6.666, 11.486], [6.861, 2.632, 9.792], [9.48, 6.137, 6.904], [4.483, 2.585, 10.401], [8.721, 3.647, 7.255], [3.735, 7.748, 5.272], [1.739, 9.2, 9.585], [0.486, 8.895, 5.648], [10.07, 2.655, 9.873], [10.392, 8.593, 12.274], [1.92, 6.02, 6.452], [4.563, 8.34, 8.086], [8.471, 1.677, 11.511], [1.916, 9.595, 5.203], [2.631, 2.61, 12.279], [0.292, 7.362, 5.078], [4.307, 8.276, 11.277], [7.146, 1.241, 10.586], [8.717, 0.44, 5.779], [3.476, 9.358, 5.653], [0.119, 4.393, 5.496], [10.071, 3.192, 6.49], [9.443, 2.972, 11.29], [9.642, 1.796, 5.778], [0.574, 0.648, 8.278], [3.399, 0.364, 10.878], [0.976, 0.413, 11.556], [6.967, 6.292, 11.376], [8.234, 5.179, 7.392], [7.925, 9.063, 11.525], [5.866, 0.78, 7.281], [6.562, 5.819, 22.426], [0.018, 6.944, 17.101], [4.813, 6.932, 22.135], [6.442, 7.081, 18.826], [6.561, 4.446, 23.898], [9.027, 2.668, 16.922], [1.315, 3.155, 23.526], [9.95, 4.405, 16.441], [3.064, 4.446, 23.897], [4.994, 4.744, 15.491], [8.314, 8.406, 23.522], [5.071, 9.766, 19.798], [1.316, 9.661, 21.939], [6.731, 0.556, 20.3], [7.976, 2.148, 19.75], [9.674, 0.704, 20.35], [3.062, 5.819, 22.423], [3.063, 9.696, 23.898], [10.063, 0.572, 22.422], [10.063, 4.449, 23.899], [3.064, 2.005, 23.953], [6.564, 7.255, 23.951], [1.594, 3.995, 19.76], [1.315, 4.41, 21.942], [9.494, 5.73, 18.278], [1.718, 4.566, 17.848], [4.97, 5.521, 18.195], [3.015, 2.318, 16.517], [4.88, 0.492, 18.195], [8.312, 4.41, 21.943], [8.314, 3.155, 23.526], [8.341, 1.133, 18.111], [10.063, 2.007, 23.95], [3.062, 7.255, 23.948], [4.813, 1.684, 22.135], [10.063, 7.258, 23.95], [7.267, 2.867, 16.074], [0.091, 1.884, 15.969], [8.522, 7.167, 19.306], [8.312, 9.66, 21.938], [6.571, 8.444, 20.387], [1.932, 10.245, 17.998], [7.491, 5.809, 17.326], [3.122, 0.193, 20.284], [8.313, 6.935, 22.134], [3.062, 5.443, 20.296], [10.408, 8.988, 19.26], [6.157, 4.385, 16.943], [1.699, 5.135, 12.076], [6.397, 5.723, 20.342], [3.14, 1.403, 18.239], [6.563, 0.57, 22.425], [3.495, 2.977, 19.519], [0.149, 5.481, 19.925], [10.062, 9.698, 23.892], [1.314, 8.405, 23.522], [4.813, 9.657, 21.941], [1.315, 1.687, 22.135], [8.382, 9.217, 19.74], [4.89, 4.401, 19.858], [4.814, 4.408, 21.94], [6.564, 2.005, 23.951], [6.564, 9.696, 23.897], [4.814, 8.403, 23.524], [6.34, 3.203, 18.962], [8.313, 1.686, 22.134], [3.063, 0.57, 22.426], [1.388, 3.406, 16.212], [1.313, 6.935, 22.133], [1.053, 0.048, 19.766], [10.062, 5.821, 22.426], [4.814, 3.154, 23.524], [1.593, 6.096, 9.91], [1.192, 2.039, 19.124], [7.292, 9.938, 13.944], [9.05, 3.589, 18.756], [4.657, 8.178, 18.706], [1.752, 3.992, 14.347], [6.515, 0.112, 16.314], [9.971, 0.256, 13.505], [7.331, 9.004, 18.031], [9.516, 6.295, 14.818], [2.256, 7.229, 18.523], [10.114, 9.252, 16.808], [3.495, 6.082, 13.965], [5.089, 2.655, 13.972]]}, "structure_after_r2SCAN": {"cell_angstrom": [10.5, 10.5, 29.0], "elements": "O O Si O O O O O O Si Si Si Si O O Si O Si O O O Si Si O O Si O O Si O O O O Si O Si Si O O Si O O O O O O O O Si O O O Si O O O O Si Si Si Si O Si Si O O O O O Si O O Hf O O Hf O Hf Hf O O O Hf Hf O O Hf O Hf O Hf O O O Hf O Hf O O O O O Hf O O O O O O O O O O O O O O O O Hf O O Hf Hf O O O Hf O O Hf Hf O O O Hf O O Hf Hf O Hf Hf Hf Tl O O O O O Ba Ba O Tl Ba Tl Ba Tl", "tags": "11001001010010001110111011101010100111100110100101100101011000010011101021212121212121112222221211111221222211121111211111121122221122221221212211111111111111", "positions_angstrom": [[-0.082, 2.924, 12.544], [4.512, 8.453, 9.709], [0.344, 5.976, 5.975], [9.718, 9.804, 5.163], [5.372, 4.863, 10.038], [4.152, 6.838, 7.661], [7.251, 0.693, 5.047], [8.667, 4.356, 11.221], [0.529, 8.757, 7.282], [6.755, 9.634, 12.473], [0.458, 9.596, 8.654], [3.5, 6.407, 6.234], [5.511, 5.486, 11.513], [6.832, 5.11, 6.525], [0.654, 3.058, 7.706], [5.507, 4.121, 6.393], [7.077, 0.015, 9.471], [9.415, 8.442, 11.001], [7.868, 5.502, 8.925], [6.113, 8.684, 7.667], [2.1, 2.389, 9.678], [5.426, 3.374, 9.469], [8.182, 5.728, 10.498], [4.323, 5.068, 5.778], [2.816, 8.612, 11.833], [2.031, 9.854, 11.06], [5.335, 4.57, 12.782], [5.189, 3.599, 7.901], [0.724, 2.094, 8.954], [5.562, 2.706, 5.521], [9.308, 6.856, 10.575], [8.28, 10.356, 7.251], [6.246, 0.55, 11.774], [6.818, 10.139, 7.934], [4.544, 0.043, 5.131], [1.405, 3.571, 12.857], [3.05, 1.905, 10.88], [5.428, 8.705, 12.314], [9.666, 9.207, 9.559], [5.759, 1.071, 5.684], [3.595, 9.379, 7.282], [4.287, 6.584, 11.583], [6.806, 2.573, 9.788], [9.48, 6.137, 6.904], [4.435, 2.555, 10.412], [8.721, 3.647, 7.255], [3.735, 7.748, 5.272], [1.724, 9.181, 9.585], [0.486, 8.895, 5.648], [10.039, 2.646, 9.862], [10.533, 8.525, 12.11], [1.92, 6.02, 6.452], [4.563, 8.34, 8.086], [8.439, 1.623, 11.488], [1.916, 9.595, 5.203], [2.583, 2.56, 12.305], [0.292, 7.362, 5.078], [4.291, 8.188, 11.296], [7.119, 1.192, 10.579], [8.717, 0.44, 5.779], [3.476, 9.358, 5.653], [0.119, 4.393, 5.496], [10.071, 3.192, 6.49], [9.395, 2.924, 11.279], [9.642, 1.796, 5.778], [0.574, 0.648, 8.278], [3.368, 0.332, 10.879], [0.965, 0.414, 11.541], [6.936, 6.27, 11.376], [8.234, 5.179, 7.392], [7.997, 9.048, 11.579], [5.866, 0.78, 7.281], [6.032, 5.024, 22.474], [-0.491, 6.235, 17.209], [4.283, 6.137, 22.183], [5.904, 6.331, 18.89], [6.03, 3.651, 23.946], [8.664, 1.94, 16.983], [0.784, 2.36, 23.574], [9.513, 3.728, 16.542], [2.534, 3.651, 23.945], [4.691, 4.085, 15.523], [7.783, 7.61, 23.57], [4.539, 9.02, 19.824], [0.785, 8.866, 21.987], [6.217, -0.207, 20.323], [7.48, 1.369, 19.784], [9.134, -0.044, 20.39], [2.532, 5.024, 22.472], [2.532, 8.901, 23.946], [9.533, -0.223, 22.47], [9.533, 3.654, 23.947], [2.533, 1.21, 24.001], [6.033, 6.46, 23.999], [1.086, 3.248, 19.836], [0.784, 3.615, 21.99], [8.979, 5.003, 18.38], [1.263, 3.909, 17.956], [4.483, 4.744, 18.236], [2.554, 1.678, 16.593], [4.337, -0.268, 18.196], [7.781, 3.615, 21.991], [7.783, 2.36, 23.574], [7.894, 0.408, 18.124], [9.533, 1.212, 23.998], [2.532, 6.46, 23.997], [4.283, 0.889, 22.184], [9.533, 6.463, 23.998], [6.91, 2.169, 16.144], [-0.245, 1.318, 15.935], [7.988, 6.42, 19.399], [7.781, 8.865, 21.986], [6.022, 7.689, 20.43], [1.372, 9.55, 18.004], [7.024, 5.088, 17.387], [2.59, -0.589, 20.307], [7.782, 6.14, 22.182], [2.551, 4.679, 20.36], [9.888, 8.256, 19.31], [5.736, 3.629, 17.037], [1.644, 5.046, 12.328], [5.865, 4.952, 20.391], [2.622, 0.681, 18.271], [6.032, -0.226, 22.474], [2.959, 2.205, 19.606], [-0.377, 4.738, 20.021], [9.532, 8.903, 23.94], [0.784, 7.61, 23.57], [4.282, 8.862, 21.989], [0.784, 0.892, 22.183], [7.853, 8.445, 19.801], [4.369, 3.628, 19.898], [4.284, 3.613, 21.988], [6.034, 1.21, 24.0], [6.033, 8.901, 23.945], [4.283, 7.608, 23.572], [5.816, 2.419, 19.0], [7.782, 0.891, 22.182], [2.532, -0.226, 22.474], [1.02, 2.875, 16.249], [0.782, 6.14, 22.182], [0.518, -0.673, 19.789], [9.532, 5.026, 22.474], [4.284, 2.359, 23.572], [1.563, 6.147, 10.198], [0.652, 1.318, 19.162], [7.228, 9.844, 13.972], [8.539, 2.857, 18.814], [4.118, 7.425, 18.742], [1.55, 3.65, 14.49], [6.091, -0.527, 16.357], [9.902, 0.07, 13.497], [6.801, 8.269, 18.074], [8.878, 5.553, 15.035], [1.666, 6.54, 18.742], [9.647, 8.536, 16.813], [3.471, 5.724, 14.114], [5.061, 2.328, 13.834]]}, "run_times": ["melt and quench of 2 cells with the learned potential PET-MAD, 64 runs (158 atoms): 1,939 to 5,186 s each on 4 vCPUs (AMD EPYC, Intel Xeon).", "r²SCAN relaxation, 123 runs (158 atoms): 122 to 1,612 s each on 16 vCPUs (AMD EPYC, Intel Xeon).", "HSE06 single point, 4 runs (158 atoms): 371 to 1,193 s each on 16 vCPUs (AMD EPYC, Intel Xeon)."]}